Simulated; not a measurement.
{"formula": "Y2CuZn16", "space_group": "R3m", "property": "Bader charges", "method": {"name": "r²SCAN, with Bader's analysis of the density", "program": "our DFT code", "known_error": "In our tests on over 100 crystals, our DFT code's and VASP's mean charges of an element differed by 0.01 e in the median, and by about 0.3 e at most, in perchlorates, where our DFT code's match a calculation with all the electrons."}, "notes": ["Sites are numbered by element in the order of the structure's list, and are given only where an element's atoms differ by 0.05 e or more.", "A Bader charge is not an oxidation state: in a salt it's usually smaller, and in an alloy it also counts how the atoms share the space.", "Our own script averages the atoms' charges, and gives any maximum of the density on a bond between two like atoms of a non-metal or metalloid to those atoms.", "Electrons between the atoms, as in an electride, count as an atom's unless the density has a maximum there."], "structure": {"cell": {"a": 8.821, "c": 12.95}, "sites": [["Y", "3a", 0, 0, 0], ["Y", "3a", 0, 0, 0.3287], ["Cu", "3a", 0, 0, 0.5649], ["Zn", "3a", 0, 0, 0.762], ["Zn", "9b", 0.1642, 0.8358, 0.15], ["Zn", "9b", 0.1639, 0.8361, 0.4965], ["Zn", "9b", 0.1707, 0.8293, 0.844], ["Zn", "18c", 0.0412, 0.3745, 0.3296]], "relaxed_in": "r²SCAN", "starting_structure": "a calculated one from the Alexandria database"}, "values": {"mean_charges_e": {"Y": 1.63, "Cu": -0.28, "Zn": -0.19}, "charges_of_unlike_sites_e": {"Zn1": -0.1, "Zn2": -0.21, "Zn3": -0.13, "Zn4": -0.24, "Zn5": -0.19}, "mean_basin_volumes_Å3": {"Y": 16.3, "Cu": 14.7, "Zn": 15.2}}, "ground_state": {"method": "r²SCAN", "program": "our DFT code", "energy_above_hull_meV_per_atom": 13, "magnetic_order": "none"}, "run_times": {"this_property": ["Our DFT code, r²SCAN single point with Bader charges (19 atoms, 400 k-points): 34 s on 16 vCPUs (AMD EPYC)."]}}